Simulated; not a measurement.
{"formula": "ZrSnF6", "space_group": "P2/c", "property": "point defect", "of": {"defect": "interstitial Zr"}, "method": {"name": "r²SCAN+rVV10 supercell at one k-point, searched from several starting structures in PBEsol, corrected for its size, and set against HSE06's band edges", "program": "VASP 6.6.1, with our DFT code for the band edges and the permittivity, and pydefect 0.10.1 for the correction"}, "notes": ["Charges from +4 to −4 were calculated, in a supercell of 96 atoms whose images lie 10.3 Å apart. There, at one mean-value k-point, away from Γ, VASP relaxed 19 defect structures with PBEsol, and then, with r²SCAN+rVV10, the best at each charge that the defect held. A relaxation stops, often at its first step in the second functional, once it is predicted to gain under 4 meV more in the first or 8 meV in the second, and that gain is counted. One that runs out of steps may have up to 50 meV left. The size correction (after Kumagai and Oba) uses a static permittivity of 10 to 26 by axis.", "Each charge's spin was chosen at a k-point that splits degenerate levels, and in PBEsol unless another came close there, so a higher one may be the true one. Only its likeliest places were calculated, so a lower one may have been missed. Only the nearest neighbours are listed, so longer bonds may be left out.", "The remaining notes are on the crystal's structure and ground state.", "The gap of a halide in r²SCAN+rVV10 is typically 25 to 35% too narrow, by our tests."], "caution": "Some of these results are doubtful; see the notes after them.", "structure": {"cell": {"a": 6.614, "b": 5.128, "c": 7.319, "beta": 120.01}, "sites": [["Zr", "2e", 0, 0.02, 0.25], ["Sn", "2f", 0.5, 0.5294, 0.25], ["F", "4g", 0.1074, 0.1955, 0.0262], ["F", "4g", 0.2351, 0.3075, 0.4157], ["F", "4g", 0.3083, 0.1689, 0.8099]], "relaxed_in": "r²SCAN+rVV10", "starting_structure": "a measured one from the Crystallography Open Database"}, "values": {"stable_charges": null, "transition_levels": null, "formation_energy_with_fermi_level_at_valence_band_top_eV": null, "formation_energy_with_fermi_level_in_mid_gap_eV": null}, "ground_state": {"method": "r²SCAN+rVV10", "program": "our DFT code", "energy_above_hull_meV_per_atom": 0, "magnetic_order": "none"}, "notes_on_the_results": {"notes": ["The band edges are HSE06's, by our DFT code, 5.0 eV apart. Aligned by the mean electrostatic potential, HSE06's valence-band top lies 0.45 eV below r²SCAN+rVV10's, and its conduction-band bottom 0.35 eV above r²SCAN+rVV10's, whose gap is 4.23 eV with the supercell's settings. These values leave out spin–orbit coupling, which narrows the ground state's gap by 0.04 eV. Unless it is said below, a deep level stays put while those edges move, so its depth changes by that edge's shift.", "The defect's levels aren't settled, since at a charge of 0, −1, −3 and −4 the whole cell rearranged. Started from the same rearrangement, the perfect supercell gains nothing that matters in PBEsol, so the rearrangement is the defect's own, and reaches too far for this cell.", "The study goes on without counting those runs of the defect, so none of the numbers below is settled. That leaves no calculated state at a charge of 0, −3 and −4, though one there may be stable. It may lie far lower, so any formation energy below may be far too high, and any charge beyond those that were calculated is a guess. As the Fermi level rises through the gap, the defect's charge goes from +4 to +2, then +1, then −2. (+4/+2) lies 2.51 eV above the valence-band top and 2.52 eV below the conduction-band bottom. It takes more than one electron at once (negative U), and there the charge +3 lies 0.21 eV higher. (+2/+1) lies 3.46 eV above the valence-band top and 1.57 eV below the conduction-band bottom. (+1/−2) isn't settled: at a charge of 0, a state that holds its electron may be missing. Whatever that state's energy, the charges +1 and −1 cross 4.53 eV above the valence-band top and 0.50 eV below the conduction-band bottom, so the donor level is at least that deep. The charge of −2 may not be stable at all, since the state at a charge of 0 may lie lower.", "At a charge of +4, it has 7 F at 2.02 to 2.23 Å, and one Sn atom has moved 0.9 Å away from it. At a charge of +2, it has 7 F at 2.05 to 2.21 Å, and one Sn atom has moved 1.4 Å away from it. At a charge of +1, with one unpaired electron and 68% of the atoms' spin on one Zr, it has 7 F at 2.14 to 2.24 Å, and one Sn atom has moved 1.4 Å away from it. At a charge of −2, it has 7 F at 2.03 to 2.37 Å, and 3 Sn atoms have moved 0.8 to 0.9 Å off their sites.", "Formation energy, not settled: 4.14 eV with the Fermi level in mid-gap (−5.91 eV at the valence-band top and 5.33 eV at the conduction-band bottom), under the conditions of growth that favour the defect most, with a chemical potential, counted from the element at 0 K, of −5.71 eV for Zr, in equilibrium with elemental Sn and solid ZrF₄ from the Materials Project. Under the conditions that favour it least, it costs 1.37 eV more. Where the energy is below zero, the defect would form until it had moved the Fermi level.", "At a charge of +3 the defect can capture a hole from the valence-band top, which frees 2.72 eV. Its luminescence isn't settled, since its levels aren't, so these numbers are only for information. The atoms then move, by 3.8 amu^½ Å in mass-weighted distance, and give 1.21 eV to phonons, so the emission peaks at 1.50 eV. Of that relaxation, 0.53 eV is the correction for the cell's size, mostly for the ions' polarisation beyond it. The motion and its forces are only those within the cell. By the forces that set off that motion, the phonons' mean energy is 53 meV, and so the Huang–Rhys factor is 23. That makes the band 0.60 eV wide at half its height in the cold, and 0.68 eV at 300 K. The two states' parabolas cross 0.47 eV up, which is the classical barrier to capture without light. Any error in HSE06's gap passes into these energies. This capture is at the level (+4/+3), 2.72 eV above the valence-band top and 2.31 eV below the conduction-band bottom. That isn't among the levels above, since the state at a charge of +3 misses being stable by 0.21 eV where it comes nearest. In that state, with one unpaired electron and 81% of the atoms' spin on one Zr, it has 7 F at 2.12 to 2.24 Å, and one Sn atom has moved 0.8 Å away from it.", "At a charge of −1, −2, −3 and −4 at least one starting structure didn't settle, or rearranged the whole cell, and is left out. Where Zr has a partly filled d or f shell, its levels are less sure, since r²SCAN misplaces such a shell.", "These further numbers aren't settled. States at a charge of 0, −1, −3 and −4 aren't counted, since the whole cell rearranged. If they are counted, then by r²SCAN+rVV10's own states, at +4, +3, +2, +1, 0, −1, −2, −3 and −4, (+1/0) lies 1.54 eV below the conduction-band bottom, (0/−1) lies 1.04 eV below the conduction-band bottom, (−1/−4) lies 0.76 eV below the conduction-band bottom and the uncounted state at a charge of −3 misses being stable by 1.31 eV.", "The remaining notes are on the crystal's structure and ground state.", "Only estimates put some other structures of this formula higher, so one may still be lower. They rest partly on a stored DFT result in our DFT code's r²SCAN, shifted by a fit to the scale of our DFT code's r²SCAN+rVV10, and partly on a structure that a learned potential relaxed, and DFT didn't."], "on_the_method": {"known_error": "This sort of defect wasn't checked systematically, but donors' levels deeper than 0.1 eV were 0.4 eV from measured ones on average, and anion vacancies' 0.6 eV; formation energies were 0.5 eV off for Schottky and Frenkel pairs, nearly all in halides, and a like calculation of neutral oxygen vacancies was 0.8 eV off."}}, "run_times": {"this_property": ["Our DFT code, r²SCAN single point (16 atoms, 48 k-points): 8 s on 4 vCPUs (AMD EPYC).", "Our DFT code, r²SCAN single point (16 atoms, 180 k-points): 6 s on 16 vCPUs (AMD EPYC).", "Our DFT code, r²SCAN single point with band energies (16 atoms, 48 k-points, bands at 103 k-points): 12 s on 16 vCPUs (Intel Xeon).", "Our DFT code, r²SCAN single point with band energies, 2 runs (16 atoms, 48 k-points): 11 s (bands at 18 k-points) and 12 s (bands at 33 k-points) on 4 vCPUs (AMD EPYC).", "Our DFT code, HSE06 single point with band energies (16 atoms, 30 k-points, bands at 2 k-points): 53 s on 16 vCPUs (AMD EPYC).", "Our DFT code, r²SCAN single point with band energies (16 atoms, 96 k-points, bands at 4 k-points): 9 s on 4 vCPUs (AMD EPYC).", "Our DFT code, r²SCAN DFPT Γ-point phonons, permittivity and Born charges with their ground state (16 atoms, 48 k-points, further k-points of its own for the field's response): 30 s on 16 vCPUs (AMD EPYC).", "pydefect, finite-size charge corrections, 28 runs: 2 to 4 s each on 4 vCPUs, summing to 64 s.", "Its runs, timed or not, include those on the perfect crystal, and any on an element, but not those behind its hull of competing phases."]}}